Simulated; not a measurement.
{"formula": "Ba2Ge2Se5", "space_group": "Pnma", "property": "Bader charges", "method": {"name": "r²SCAN+rVV10, with Bader's analysis of the density", "program": "our DFT code", "known_error": "In our tests on over 100 crystals, our DFT code's and VASP's mean charges of an element differed by 0.01 e in the median, and by about 0.3 e at most, in perchlorates, where our DFT code's match a calculation with all the electrons."}, "notes": ["Sites are numbered by element in the order of the structure's list, and are given only where an element's atoms differ by 0.05 e or more.", "A Bader charge is not an oxidation state: in a salt it's usually smaller, and in an alloy it also counts how the atoms share the space.", "Our own script averages the atoms' charges, and gives any maximum of the density on a bond between two like atoms of a non-metal or metalloid to those atoms.", "The remaining notes are on the crystal's structure and ground state.", "The gap in r²SCAN+rVV10 is typically 20 to 30% too narrow, by our tests."], "structure": {"cell": {"a": 12.621, "b": 9.147, "c": 9.167}, "sites": [["Ba", "8d", 0.1771, 0.0052, 0.1221], ["Ge", "4c", 0.4021, 0.25, 0.319], ["Ge", "4c", 0.464, 0.25, 0.9729], ["Se", "4c", 0.0058, 0.25, 0.9709], ["Se", "4c", 0.2216, 0.25, 0.387], ["Se", "4c", 0.2822, 0.25, 0.8807], ["Se", "8d", 0.059, 0.543, 0.6742]], "relaxed_in": "r²SCAN+rVV10", "starting_structure": "a calculated one from the Materials Project"}, "values": {"mean_charges_e": {"Ba": 1.48, "Ge": 0.83, "Se": -0.92}, "charges_of_unlike_sites_e": {"Ge1": 0.95, "Ge2": 0.7, "Se1": -0.94, "Se2": -0.97, "Se3": -1.1, "Se4": -0.8}, "mean_basin_volumes_Å3": {"Ba": 27.5, "Ge": 18.1, "Se": 34.7}}, "ground_state": {"method": "r²SCAN+rVV10", "program": "our DFT code", "energy_above_hull_meV_per_atom": 0, "magnetic_order": "none"}, "run_times": {"this_property": ["Our DFT code, r²SCAN+rVV10 single point with Bader charges (36 atoms, 36 k-points): 47 s on 16 vCPUs (AMD EPYC)."]}}